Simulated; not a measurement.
{"formula": "Mn2Pt9Ag", "space_group": "P4/mmm", "property": "Bader charges", "method": {"name": "r²SCAN, with Bader's analysis of the density", "program": "our DFT code", "known_error": "In our tests on over 100 crystals, our DFT code's and VASP's mean charges of an element differed by 0.01 e in the median, and by about 0.3 e at most, in perchlorates, where our DFT code's match a calculation with all the electrons."}, "notes": ["Sites are numbered by element in the order of the structure's list, and are given only where an element's atoms differ by 0.05 e or more.", "A Bader charge is not an oxidation state: in a salt it's usually smaller, and in an alloy it also counts how the atoms share the space.", "Our own script averages the atoms' charges, and gives any maximum of the density on a bond between two like atoms of a non-metal or metalloid to those atoms.", "Electrons between the atoms, as in an electride, count as an atom's unless the density has a maximum there.", "The values leave out spin–orbit coupling.", "The remaining notes are on the crystal's structure and ground state.", "r²SCAN can give a metal moments that are too large, or that the real one lacks, and can choose the wrong order."], "values": {"mean_charges_e": {"Mn": 1.14, "Pt": -0.29, "Ag": 0.33}, "charges_of_unlike_sites_e": {"Pt1": -0.16, "Pt2": -0.37, "Pt3": -0.34, "Pt4": -0.26}, "mean_basin_volumes_Å3": {"Mn": 9.5, "Pt": 16.6, "Ag": 13.4}}, "structure": {"cell": {"a": 3.93, "c": 11.798}, "sites": [["Mn", "2g", 0, 0, 0.3341], ["Pt", "1c", 0.5, 0.5, 0], ["Pt", "2e", 0, 0.5, 0.5], ["Pt", "2h", 0.5, 0.5, 0.336], ["Pt", "4i", 0, 0.5, 0.1723], ["Ag", "1a", 0, 0, 0]], "relaxed_in": "r²SCAN", "starting_structure": "a calculated one from the Alexandria database"}, "ground_state": {"method": "r²SCAN", "program": "our DFT code", "energy_above_hull_meV_per_atom": 20, "magnetic_order": "antiferromagnetic"}, "run_times": {"this_property": ["Our DFT code, r²SCAN single point with Bader charges (24 atoms, 324 k-points, spin-polarised): 42 s on 16 vCPUs (AMD EPYC)."]}}